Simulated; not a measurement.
{"formula": "MgMn4O8", "space_group": "Pm", "property": "effective masses", "method": {"name": "r²SCAN+U without spin–orbit coupling or phonons, as the bare bands' conductivity masses, averaged over each edge's carriers at 300 K", "program": "The DFT code and BoltzTraP2 26.3.1"}, "notes": ["A carrier's mass is the harmonic mean over directions.", "The distance to the next band is the least at one k-point, among the states within 0.1 eV of the edge.", "The masses are averaged over magnetic domains.", "The moments are held in their order, which a real crystal may have lost at 300 K. Another order, even of nearly the same energy, can halve or double a heavy mass.", "Values are capped at 50 mₑ. A heavier mass is only rough, and the interpolation's noise can make it far too light.", "These masses can depend strongly on the U, and with the same U two codes differed by a quarter in one of our tests. Real carriers in such a crystal may hop as small polarons, which are left out.", "The remaining notes are on the crystal's structure and ground state.", "In our tests on oxides, the gap in r²SCAN with a U missed measured ones by 0.5 eV on average, and was about as often too wide as too narrow.", "r²SCAN+U can choose the wrong magnetic order, or give one to a crystal that really has none."], "caution": "Some of these results are doubtful; see the notes after them.", "structure": {"cell": {"a": 5.282, "b": 2.854, "c": 9.072, "beta": 92.06}, "sites": [["Mg", "1a", 0, 0, 0], ["Mn", "1a", 0.0096, 0, 0.6975], ["Mn", "1a", 0.3667, 0, 0.2323], ["Mn", "1b", 0.4945, 0.5, 0.9202], ["Mn", "1b", 0.8497, 0.5, 0.4362], ["O", "1a", 0.2963, 0, 0.8351], ["O", "1a", 0.6398, 0, 0.0358], ["O", "1a", 0.7358, 0, 0.5632], ["O", "1a", 0.9887, 0, 0.3348], ["O", "1b", 0.1261, 0.5, 0.5829], ["O", "1b", 0.2057, 0.5, 0.1065], ["O", "1b", 0.5347, 0.5, 0.329], ["O", "1b", 0.8798, 0.5, 0.8221]], "relaxed_in": "r²SCAN+U (U = 1.7 eV on Mn)", "starting_structure": "a calculated one from the Materials Project"}, "values": {"electron_mass_mₑ": 3.9, "electron_masses_by_direction_mₑ": {"along b": 1.5, "at 2° from the normal to the bc plane": 13, "at 2° from c": "over 50"}, "electron_density_of_states_mass_mₑ": 5.6, "effective_density_of_conduction_states_at_300_K_per_cm3": 3.3e+20, "distance_to_the_next_conduction_band_of_its_spin_eV": 0.13, "hole_mass_mₑ": 5.5, "hole_masses_by_direction_mₑ": {"at 4° from a": 3.6, "along b": 4.8, "at 4° from the normal to the ab plane": 20}, "hole_density_of_states_mass_mₑ": 7.2, "effective_density_of_valence_states_at_300_K_per_cm3": 4.9e+20, "distance_to_the_next_valence_band_of_its_spin_eV": 0.06}, "ground_state": {"method": "r²SCAN+U", "program": "dft", "energy_above_hull_meV_per_atom": 74, "magnetic_order": "antiferromagnetic"}, "notes_on_the_results": {"notes": ["Electrons: 1.46 mₑ along b, 13.1 at 2° from the normal to the bc plane and 98 at 2° from c, with a harmonic mean of 3.90. Their density-of-states mass, with all bands and valleys, is 5.60 mₑ. At the edge's own wavevector, the next band of its spin lies 0.25 eV higher. Among the states within 0.1 eV of the edge, that vertical distance falls to about 0.13 eV.", "The gap of these bands, 1.44 eV, is well under HSE06's, 2.57, but HSE06 can overstate the gaps of such compounds, so either may be the nearer.", "The magnetic cell is twice as large as the crystal's primitive cell. That folds the bands, so the next band can be the same one, brought from another wavevector.", "The remaining notes are on the crystal's structure and ground state.", "Another structure of this formula, one from the Materials Project in space group R-3m, lies 23 meV per atom below the crystal."], "on_the_method": {"known_error": "We have no test on magnets or on bands as narrow as its electrons' and holes', whose masses depend strongly on the functional and the U, and whose real carriers often hop as small polarons."}}, "run_times": {"this_property": ["r²SCAN+U single point with band energies, 6 runs (26 atoms, 160 k-points, spin-polarised): from 67 s (bands at 1 k-point) to 5.2 min (bands at 301 k-points) on 16 vCPUs (Intel Xeon), summing to 19 min.", "BoltzTraP2, band interpolation and Boltzmann transport (26 atoms, 10 bands, 537 irreducible k-points): 14 s on 4 vCPUs (AMD EPYC).", "Together these used 5.0 vCPU-hours."]}}